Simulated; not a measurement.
{"formula": "Zn2CrV3O8", "space_group": "R-3", "property": "orbital make-up of the electronic states", "method": {"name": "r²SCAN+U (U = 1 eV on Cr and 1 eV on V), with Löwdin's projections of the states", "program": "our DFT code", "known_error": "In our tests on eleven compounds of Cr to Ni, VASP's U, which acts on other orbitals than our DFT code's, gave the d states 1 to 9 points more of the valence edge, in one made the lowest empty state another band's, and moved the d states' centre up by up to 0.4 eV and the anion's p down by up to 0.6 in the five where those were compared, while another choice of orbitals often changes a share by 10 to 60% of itself."}, "notes": ["Our DFT code projects the states on free atoms' orbitals, made orthogonal by Löwdin's method, and our own script averages over energy, so counts and shares are approximate.", "A shell's centre is the mean energy of the middle 80% of its filled states, over all its element's atoms, and its marks are the means around their 10% and 90% points. Its count includes its share of the bonds, so a formally empty shell has one too.", "What a shell has below the lowest energy that is counted, as in the 2s bands of N, O and F, is left out, so its count can be short.", "In our tests against measurement (in arXiv:1505.05245 and arXiv:2007.11150), r²SCAN put the d states of Zn and Cd 1.6 to 3.2 eV too high.", "Energies are from the valence-band top, and states are counted down to −12 eV, or −17 for Zn 3d. A shell may have gaps between its marks, so its centre is a mean and needn't be a level. Weight in a distant band can pull a mark far out, and the centre too.", "The U lowers the filled states of the shell that it acts on and raises the empty ones, so these figures depend on its size.", "The shares of the highest filled and the lowest empty state are means over any states that are degenerate with them. Those within 0.3 eV can differ, since a flatter band nearby can outweigh that state.", "The rest of the states lies in shells that aren't named, such as most elements' outer s, or in no orbital, as between the atoms. Most metals' empty p shells aren't projected on, so their neighbours' counts and shares take in part of that weight.", "The remaining notes are on the crystal's structure and ground state.", "In our tests on oxides, the gap in r²SCAN with a U missed measured ones by 0.5 eV on average, and was about as often too wide as too narrow.", "r²SCAN+U can choose the wrong magnetic order, or give one to a crystal that really has none.", "With a U, an order of the d orbitals can distort a crystal far more than it really does."], "caution": "The crystal's structure or ground state is in some doubt; see the notes after the results.", "values": {"filled_shells": {"Zn 3d": {"electrons_per_atom": 9.9, "centre_eV": -6.11, "lower_mark_eV": -7.1, "upper_mark_eV": -3.8}, "Cr 3d": {"electrons_per_atom": 4.1, "centre_eV": -3.11, "lower_mark_eV": -6.4, "upper_mark_eV": -1.3}, "V 3d": {"electrons_per_atom": 3.1, "centre_eV": -2.55, "lower_mark_eV": -6.4, "upper_mark_eV": -0.3}, "O 2p": {"electrons_per_atom": 5.1, "centre_eV": -4.71, "lower_mark_eV": -7.0, "upper_mark_eV": -2.7}}, "shares_within_0.3_eV_of_the_valence_band_top_percent": {"V 3d": 73, "O 2p": 23, "Zn 3d": 1, "Cr 3d": 1, "the rest": 2}, "shares_within_0.3_eV_of_the_conduction_band_bottom_percent": {"V 3d": 86, "O 2p": 11, "Cr 3d": 1, "the rest": 2}, "shares_of_the_highest_filled_state_percent": {"V 3d": 71, "O 2p": 26, "Zn 3d": 1, "the rest": 2}, "shares_of_the_lowest_empty_state_percent": {"V 3d": 84, "O 2p": 10, "Cr 3d": 2, "the rest": 3}, "other_spins_edge_below_the_valence_band_top_eV": 1.12, "other_spins_edge_above_the_conduction_band_bottom_eV": 0.76, "top_and_bottom_have_opposite_spins": false}, "structure": {"cell": {"a": 5.936, "c": 14.521}, "sites": [["Zn", "6c", 0, 0, 0.3749], ["Cr", "3a", 0, 0, 0], ["V", "9d", 0.5, 0, 0.5], ["O", "6c", 0, 0, 0.2388], ["O", "18f", 0.0279, 0.5061, 0.7517]], "relaxed_in": "r²SCAN+U (U = 1 eV on Cr and 1 eV on V)", "starting_structure": "a guess, made by putting other elements into another crystal's structure, and relaxing or resizing it with learned potentials"}, "ground_state": {"method": "r²SCAN+U", "program": "our DFT code", "energy_above_hull_meV_per_atom": 2, "magnetic_order": "ferrimagnetic"}, "notes_on_the_results": {"notes": ["The remaining notes are on the crystal's structure and ground state.", "The crystal's structure is within 0.1 Å of space group R-3m.", "The crystal's relaxation began in space group R-3m with 14 atoms in the primitive cell, and didn't keep that symmetry.", "The electrons with a U may settle in several states, and this is the lowest that a search found in this cell."]}, "run_times": {"this_property": ["Our DFT code, r²SCAN+U single point with density of states (14 atoms, 5×5×5 k-mesh, 12×12×12 k-mesh for the density of states, spin-polarised): 38 s on 16 vCPUs (AMD EPYC)."]}}